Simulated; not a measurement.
{"formula": "K4Np3PuSe8", "space_group": "R-3m", "property": "electric field gradients and quadrupole couplings", "method": {"name": "r²SCAN+rVV10", "program": "dft", "known_error": "In our tests on 74 crystals, none a known magnet or with a U, 83 quadrupole couplings lay typically 10% from the measured ones, but small ones can be far off, and in four salts with nearly degenerate d orbitals Fe's Mössbauer splittings were mostly 1.6 to 3 times too large."}, "notes": ["The gradients are for atoms at rest. Vzz is the tensor's principal value of largest size. A coupling is the size of eQVzz/h, for the isotope's tabulated quadrupole moment Q (Stone, IAEA, INDC(NDS)-0833, 2021). A site's number counts its element's sites in the structure's order.", "Spin–orbit coupling is left out, which can move the gradients at and beside Np and Pu. In our tests it moved some heavy elements' by next to nothing, and Bi's in Bi₂Se₃ by over half.", "The remaining notes are on the crystal's structure and ground state.", "A partly filled 5f shell has several states in r²SCAN, and a calculation can end in one that is up to 0.1 eV per atom above the lowest, with another gap and another ranking of the magnetic orders.", "The ground state's moments on neptunium and plutonium are the spins alone, without the orbital moments that spin–orbit coupling brings. The real moments on neptunium and plutonium, and their order, may be quite different, or they may vanish.", "r²SCAN puts the filled 5f levels of neptunium and plutonium too high and the empty ones too low, so the real gap may be much wider than r²SCAN's.", "r²SCAN+rVV10 can choose the wrong magnetic order, or give one to a crystal that really has none."], "caution": "Some of these results are doubtful; see the notes after them.", "values": {"sites": {"K1": {"Vzz_1e21_V_per_m2": -1.15, "asymmetry": 0.02, "Vzz_axis": "along c", "isotope": "39K", "quadrupole_coupling_size_MHz": 1.68, "highest_NQR_line_MHz": 0.841}, "K2": {"Vzz_1e21_V_per_m2": -1.14, "asymmetry": 0.01, "Vzz_axis": "along c", "isotope": "39K", "quadrupole_coupling_size_MHz": 1.67, "highest_NQR_line_MHz": 0.834}, "Np": {"Vzz_1e21_V_per_m2": null}, "Pu": {"Vzz_1e21_V_per_m2": null}, "Se1": {"Vzz_1e21_V_per_m2": -0.55, "asymmetry": 0.91}, "Se2": {"Vzz_1e21_V_per_m2": -0.94, "asymmetry": 0.77}}}, "structure": {"cell": {"a": 8.603, "c": 22.614}, "sites": [["K", "3a", 0, 0, 0], ["K", "9e", 0.5, 0, 0], ["Np", "9d", 0.5, 0, 0.5], ["Pu", "3b", 0, 0, 0.5], ["Se", "6c", 0, 0, 0.2376], ["Se", "18h", 0.1668, 0.8332, 0.0962]], "relaxed_in": "r²SCAN+rVV10", "starting_structure": "a calculated one from the Alexandria database"}, "ground_state": {"method": "r²SCAN+rVV10", "program": "dft", "energy_above_hull_meV_per_atom": 0, "magnetic_order": "ferromagnetic", "kind_of_order_is_decided_in_this_method": false}, "notes_on_the_results": {"notes": ["In 10²¹ V/m², Vzz comes out as +9.65 (asymmetry 0.25) at Np and +12.5 (asymmetry 0.12) at Pu. That isn't given as a value, since the f shell may be partly filled, and this calculation can't be relied on for which of its orbitals are filled.", "The gradients are those of the magnetic state, whose order, uneven filling of the orbitals or slight distortion can give a site a gradient or an asymmetry that the structure's symmetry forbids. Where it makes a site's atoms differ, the largest is given. Vzz runs from +9.19 to +9.65 at Np and from −0.94 to +0.55 at Se2. An NQR line leaves out the hyperfine field of that order, which would split it.", "Where the asymmetry is near 1, Vzz's sign and axis say little.", "The remaining notes are on the crystal's structure and ground state.", "The magnetic order is undecided, since no other order was obtained on this structure.", "A distortion to a lower symmetry strains the crystal by up to 0.2%, which is averaged out in the structure that is given."]}, "run_times": {"this_property": ["r²SCAN+rVV10 single point with electric field gradients (16 atoms, 108 k-points, spin-polarised): 4.1 min on 16 vCPUs (AMD EPYC)."]}}